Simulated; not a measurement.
{"formula": "Li7Nb8O24", "space_group": "P1", "property": "Bader charges", "method": {"name": "r²SCAN, with Bader's analysis of the density", "program": "our DFT code", "known_error": "In our tests on over 100 crystals, our DFT code's and VASP's mean charges of an element differed by 0.01 e in the median, and by about 0.3 e at most, in perchlorates, where our DFT code's match a calculation with all the electrons."}, "notes": ["Sites are numbered by element in the order of the structure's list, and are given only where an element's atoms differ by 0.05 e or more.", "A Bader charge is not an oxidation state: in a salt it's usually smaller, and in an alloy it also counts how the atoms share the space.", "Our own script averages the atoms' charges, and gives any maximum of the density on a bond between two like atoms of a non-metal or metalloid to those atoms.", "The remaining notes are on the crystal's structure and ground state.", "Where the moments lie on non-metals, the gap in r²SCAN can be far narrower than a hybrid functional's.", "r²SCAN can choose the wrong magnetic order, or give one to a crystal that really has none."], "caution": "The crystal's structure or ground state is in some doubt; see the notes after the results.", "values": {"mean_charges_e": {"Li": 0.91, "Nb": 2.88, "O": -1.22}, "charges_of_unlike_sites_e": {"O1": -1.27, "O2": -1.28, "O3": -1.25, "O4": -1.22, "O5": -1.21, "O6": -1.26, "O7": -1.16, "O8": -0.86, "O9": -1.27, "O10": -1.26, "O11": -1.27, "O12": -1.21, "O13": -1.25, "O14": -1.2, "O15": -1.27, "O16": -1.22, "O17": -1.26, "O18": -1.26, "O19": -1.22, "O20": -1.24, "O21": -1.25, "O22": -1.26, "O23": -1.26, "O24": -1.16}, "mean_basin_volumes_Å3": {"Li": 3.1, "Nb": 9.1, "O": 13.8}}, "structure": {"cell": {"a": 5.183, "b": 8.87, "c": 9.72, "alpha": 107.27, "beta": 89.76, "gamma": 90.25}, "sites": [["Li", "1a", 0, 0, 0], ["Li", "1a", -0.0021, 0.2442, 0.7567], ["Li", "1a", 0.4735, 0.7455, 0.7362], ["Li", "1a", 0.4922, 0.9893, 0.4986], ["Li", "1a", 0.4891, 0.2464, 0.245], ["Li", "1a", 0.9939, 0.7473, 0.2522], ["Li", "1a", 0.9964, 0.4981, 0.49], ["Nb", "1a", 0.495, 0.106, 0.8264], ["Nb", "1a", 0.4798, 0.3493, 0.5738], ["Nb", "1a", 0.4939, 0.6035, 0.3222], ["Nb", "1a", 0.4948, 0.8585, 0.0823], ["Nb", "1a", 0.9579, 0.6057, 0.8154], ["Nb", "1a", 0.9926, 0.1098, 0.3259], ["Nb", "1a", 0.988, 0.8565, 0.5731], ["Nb", "1a", 0.9908, 0.3619, 0.0795], ["O", "1a", 0.1114, 0.7092, 0.6653], ["O", "1a", 0.1197, 0.2137, 0.1725], ["O", "1a", 0.1768, 0.9093, 0.1754], ["O", "1a", 0.1741, 0.4081, 0.6724], ["O", "1a", 0.1781, 0.5379, 0.1805], ["O", "1a", 0.1859, 0.032, 0.6698], ["O", "1a", 0.2836, 0.2675, 0.9221], ["O", "1a", 0.3119, 0.6811, 0.9094], ["O", "1a", 0.2986, 0.7824, 0.4217], ["O", "1a", 0.3161, 0.1592, 0.4238], ["O", "1a", 0.3712, 0.4624, 0.4226], ["O", "1a", 0.3654, 0.9529, 0.9194], ["O", "1a", 0.6175, 0.2144, 0.6744], ["O", "1a", 0.6215, 0.718, 0.1745], ["O", "1a", 0.67, 0.9064, 0.6691], ["O", "1a", 0.6774, 0.4064, 0.1778], ["O", "1a", 0.6795, 0.5371, 0.6735], ["O", "1a", 0.6878, 0.0397, 0.1752], ["O", "1a", 0.8057, 0.7894, 0.9265], ["O", "1a", 0.8058, 0.2869, 0.4268], ["O", "1a", 0.8042, 0.1597, 0.9252], ["O", "1a", 0.8092, 0.6597, 0.4202], ["O", "1a", 0.868, 0.9646, 0.4202], ["O", "1a", 0.9029, 0.4663, 0.9209]], "relaxed_in": "r²SCAN", "starting_structure": "a calculated one from the Materials Project"}, "ground_state": {"method": "r²SCAN", "program": "our DFT code", "energy_above_hull_meV_per_atom": 42, "magnetic_order": "ferromagnetic", "kind_of_order_is_decided_in_this_method": false}, "notes_on_the_results": {"notes": ["The remaining notes are on the crystal's structure and ground state.", "The crystal's relaxation moved far from the starting structure.", "The magnetic order is undecided, since the lowest states are too close to rank with confidence."]}, "run_times": {"this_property": ["Our DFT code, r²SCAN single point with Bader charges (39 atoms, 96 k-points, spin-polarised): 2.5 min on 16 vCPUs (AMD EPYC)."]}}